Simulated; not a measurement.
{"formula": "AuAs2", "space_group": "Pa-3", "property": "relaxed structure and formation energy", "method": {"name": "r²SCAN", "program": "our DFT code", "known_error": "On compounds other than oxides and halides in our tests, it missed measured formation enthalpies by 0.06 eV per atom and volumes by 1.6% on average. Its competing phases and elements may have used any of our builds. Put on one zero, their energies agreed within 0.13 meV per atom in nine of ten, but about one magnetic run in fifty ended in another state."}, "notes": ["A learned potential took the relaxation's first steps, and DFT finished it. No distortion of lower symmetry was looked for, except any that an order of spins or orbitals brings, so the crystal may be unstable against one.", "The values with spin–orbit coupling rest on a further run, with no atom moved. All the others leave it out. In our tests on six compounds, our DFT code and VASP differed by 0.01 eV per atom on average in the coupling's effect on the formation energy.", "The hull is built from a list of measured and predicted phases of these elements, in the same method. Most of those were relaxed by a learned potential and then loosely by DFT, which in a few left the potential's cell as it was.", "In our tests the cohesive energies of 22 transition metals missed by 0.4 eV per atom on average, and a compound carries its elements' errors in proportion.", "The states at the Fermi level are averaged over about 0.1 eV.", "The formation energy is relative to fcc Au and black As (not its usual form)."], "caution": "Some of these results are doubtful; see the notes after them.", "structure": {"cell": {"a": 6.253}, "sites": [["Au", "4a", 0, 0, 0], ["As", "8c", 0.3875, 0.3875, 0.3875]], "relaxed_in": "r²SCAN", "before_relaxation": {"source": "a calculated one from the Alexandria database", "space_group": "Pa-3", "cell": {"a": 6.319}, "sites": [["Au", "4a", 0, 0, 0], ["As", "8c", 0.3871, 0.3871, 0.3871]]}}, "values": {"formation_energy_eV_per_atom": 0.001, "energy_above_hull_meV_per_atom": 41, "cohesive_energy_eV_per_atom": 3.05, "band_gap_eV": 0.0, "states_at_fermi_level_per_eV_per_atom": 0.45, "unenhanced_sommerfeld_coefficient_mJ_per_K2_per_mol_of_atoms": 1.07, "density_g_per_cm3": 9.42, "volume_Å3_per_atom": 20.38, "magnetic_order": "none", "formation_energy_with_spin_orbit_eV_per_atom": -0.018, "band_gap_with_spin_orbit_eV": 0.0, "states_at_fermi_level_with_spin_orbit_per_eV_per_atom": 0.46, "dimensions_of_bonding": 3, "is_polar": false, "nearest_neighbours_Å": {"As–As": 2.44, "Au–As": 2.62}, "neighbours": {"Au": "6 As at 2.62 Å [AuAs₆ octahedron, angles 86 to 94°]", "As": "1 As at 2.44 Å and 3 Au at 2.62 Å"}, "lowest_mixture_of_other_formulas": [{"formula": "Au2As3", "space_group": "C2/m", "share_of_atoms": 0.833, "formation_energy_eV_per_atom": -0.048, "structure_is_by_analogy": true}, {"formula": "As", "share_of_atoms": 0.167}], "energy_above_that_mixture_meV_per_atom": 41}, "notes_on_the_results": {"notes": ["Through its 6 As, Au shares corners with 12 Au (Au–As–Au 115°).", "Another structure of this formula, one built by analogy with a form of AuGeAs, in space group C2/c, lies 36 meV per atom below the crystal. That structure has a formation energy of −0.035 eV per atom and 21.8 Å³ per atom, and is listed with 6 atoms in its primitive cell. On its own mesh of k-points, that structure's gap is zero in r²SCAN.", "The relaxed crystal is itself among the listed phases, one built by analogy with a form of AuSb₂.", "No lower state came from starting with parallel or opposed spins."]}, "run_times": {"relaxation_and_ground_state": ["The learned potential PET-MAD, first guess at the structure, which DFT may not use (12 atoms): 11 s on 4 vCPUs (AMD EPYC).", "Our DFT code, r²SCAN single point, 6 runs (12 atoms): from 14 s (54 k-points, spin-polarised) to 35 s (128 k-points, spin-polarised, light settings) on 4 vCPUs (Intel Xeon), summing to 2.1 min.", "Our DFT code, r²SCAN single point, 4 runs (spin-polarised, light settings): from 12 s (12 atoms, 128 k-points) to 47 s (24 atoms, 64 k-points) on 16 vCPUs (Intel Xeon), summing to 93 s.", "Our DFT code, r²SCAN relaxation (12 atoms, 250 k-points, 5 steps): 5 s on 16 vCPUs (AMD EPYC).", "Our DFT code, r²SCAN single point with band energies (12 atoms, 250 k-points, bands at 60 k-points): 4 s on 16 vCPUs (AMD EPYC).", "Our DFT code, r²SCAN single point with density of states (12 atoms, 5×5×5 k-mesh, 10×10×10 k-mesh for the density of states): 5 s on 16 vCPUs (AMD EPYC).", "Our DFT code, r²SCAN+SOC single point with density of states (12 atoms, 5×5×5 k-mesh, 10×10×10 k-mesh for the density of states): 13 s on 16 vCPUs (AMD EPYC).", "Together these used 41 vCPU-minutes."]}}